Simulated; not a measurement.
{"formula": "Ba3NF3", "space_group": "P2_1/m", "property": "surface energy and band edges", "of": {"face": "(0 0 1)", "termination": "Ba, with F at 0.23 Å beneath it as cut"}, "method": {"name": "r²SCAN on a slab, with HSE06 for the band edges that are marked so", "program": "dft", "known_error": "In our tests on ten faces, ionisation energies were on average 0.4 eV off in HSE06 and 0.8 in r²SCAN, and up to 1.1 and 1.7 too low (MgO), and seven faces' affinities 0.3 and 0.4 eV off on average, and up to 0.9 and 1.2; the surface energy is untested."}, "notes": ["The cut breaks 13.0 Ba–F (2.78 to 2.79 Å) bonds per nm², for the two new faces together.", "The slab is bare and stoichiometric. A learned potential (PET-OMat) chose its cut and starting positions, from which r²SCAN relaxed it, with its middle held. A reconstruction may have been missed.", "The remaining notes are on the crystal's structure and ground state.", "The gap in r²SCAN is typically 20 to 30% too narrow, by our tests."], "values": {"surface_energy_J_per_m2": 0.33, "ionisation_energy_eV": 2.54, "electron_affinity_eV": 0.99, "ionisation_energy_hse06_eV": 3.01, "electron_affinity_hse06_eV": 0.74, "gap_at_face_eV": 1.55, "tensile_surface_stress_averaged_over_directions_N_per_m": -0.2, "outer_atoms_move_out_from_slab_middle_A": {"Ba": -0.19}}, "structure": {"cell": {"a": 7.602, "b": 4.052, "c": 10.602, "beta": 102.14}, "sites": [["Ba", "2e", 0.0831, 0.25, 0.3677], ["Ba", "2e", 0.2247, 0.25, 0.9244], ["Ba", "2e", 0.5933, 0.25, 0.3453], ["N", "2e", 0.1675, 0.25, 0.657], ["F", "2e", 0.0103, 0.25, 0.108], ["F", "2e", 0.5544, 0.25, 0.0977], ["F", "2e", 0.6478, 0.25, 0.6053]], "relaxed_in": "r²SCAN", "starting_structure": "a calculated one from the Alexandria database", "slab": {"atoms": 42, "thickness_A": 31.1, "surface_cell": {"a": 4.05, "b": 7.6, "gamma": 90.0}}}, "ground_state": {"method": "r²SCAN", "program": "dft", "energy_above_hull_meV_per_atom": 41, "magnetic_order": "none"}, "notes_on_the_results": {"notes": ["Another cut of this face gives 0.36 J/m²."]}, "run_times": {"this_property": ["The learned potential PET-OMat, first guess at the structure, which DFT may not use (14 atoms): 12 s on 4 vCPUs (AMD EPYC).", "The learned potential PET-OMat, screening and relaxations of candidate slabs, 3 runs (at most 128 atoms): from 44 s (1 face) to 9.4 min (18 faces) on 16 vCPUs, summing to 11 min.", "r²SCAN relaxation in a fixed cell, 8 runs (cell with vacuum): from 12 s (28 atoms, 12 k-points, 4 steps) to 38 s (42 atoms, 8 k-points, 5 steps) on 16 vCPUs, summing to 2.9 min.", "r²SCAN single point, 11 runs: from 14 s (14 atoms, 45 k-points) to 49 s (28 atoms, 10 k-points, cell with vacuum) on 4 vCPUs (Intel Xeon), summing to 5.5 min.", "r²SCAN single point, 5 runs (cell with vacuum): from 15 s (42 atoms, 10 k-points) to 70 s (42 atoms, 28 k-points) on 16 vCPUs, summing to 3.1 min.", "r²SCAN single point with band energies, 4 runs (42 atoms, cell with vacuum): from 32 s (10 k-points, bands at 21 k-points) to 80 s (15 k-points, bands at 26 k-points) on 16 vCPUs, summing to 3.4 min.", "r²SCAN single point with band energies, 2 runs (14 atoms, 30 k-points, bands at 1 k-point): 9 s each on 4 vCPUs (Intel Xeon).", "HSE06 single point with band energies (14 atoms, 30 k-points, bands at 5 k-points): 13 s on 16 vCPUs (AMD EPYC).", "HSE06 single point, 4 runs (28 atoms, cell with vacuum): from 18 s (6 k-points) to 33 s (12 k-points) on 16 vCPUs (AMD EPYC), summing to 1.7 min.", "Together these used 6.5 vCPU-hours.", "These runs were for 4 cuts of its faces together."]}}